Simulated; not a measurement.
{"property": "capture of carriers at a defect's level", "host": "wurtzite GaN", "formula": "GaN", "space_group": "P6_3mc", "defect": "Ge on a site of Ga next to a vacancy of N", "symbol": "Ge_Ga–v_N", "level": "(+1/0)", "series": ["Capture at the levels of Ge_Ga–v_N in wurtzite GaN", "Capture at the (+1/0) level of Ge_Ga in wurtzite GaN, alone and with a neighbouring defect", "Capture at the (+1/0) level of v_N in wurtzite GaN, alone and with a neighbouring defect"], "method": "Every value is calculated by DFT, and not measured, in our plane-wave PAW DFT code. Each is under its method's name: the screened hybrid HSE06; DD-r²SCAN, which is r²SCAN with a share of 1/ε∞ = 0.184 of unscreened exact exchange; the middle-range hybrid HISS; or plain r²SCAN, whose gap is too narrow. The cell has 156 sites, on r²SCAN's lattice, with one mean-value k-point and smooth cutoffs centred on 480 eV (HSE06 and HISS) and 510 eV (DD-r²SCAN and r²SCAN). Each charge's start came from a search of many sites, shapes and spins in r²SCAN and HSE06, on an earlier build. HSE06 relaxed those starts. To find two states that a downhill path joins, one charge's structure is then given the other charge and relaxed. Each method relaxed both states at those spins, and followed each along the line through the minima, with closed shells kept unpolarised. Lower electronic states were searched for at both minima's structures, and not at the other points. The points take a looser SCF tolerance than the default, which moved a test's energy by under 0.2 meV. Where the carrier leaves its orbital on the defect, the difference of the two curves is extended as a straight line. Levels have Kumagai and Oba's correction (Phys. Rev. B 89, 195205), and count from that method's own band edges. The ions beyond the cell are added, as a second vibration that a point charge displaces, to the relaxation energies, Huang–Rhys factors, light, barriers and cross-sections. Cross-sections follow Alkauskas, Yan and Van de Walle (Phys. Rev. B 90, 075202), on each method's anharmonic curves. All take HSE06's electron–phonon coupling with the bands within 26 meV of the edge, uncorrected for the cell's charge, and a point charge's Sommerfeld factor at HSE06's harmonic mean mass. That analysis is by our own code. There is no spin–orbit coupling, dispersion term, vibrational entropy or narrowing of the gap by vibrations.", "lab_check": {"result": "This kind missed most of the marks that were set before it was compared with measurements. Only its levels passed. The figures are HSE06's, mostly for Si, Ge and GaN, and no gate oxide or silicon nitride was checked.", "levels": "Passed in HSE06 and DD-r²SCAN, and missed in the other two. 55 of 57 were found, and missed by 0.13 eV on average (10% of the gap), and by up to 0.67. DD-r²SCAN's missed by 0.13, HISS's by 0.18 and r²SCAN's by 0.28. Differences within a host missed by 0.14 eV, which is 90% of their mean size, though those over 0.2 eV had the right sign in 93% of pairs. The only three in oxides (Ga₂O₃ and ZnO) were all about 0.4 eV too shallow (34 to 71% of their depth). HSE06's gaps of GaN and AlN are 8% too narrow, and the other hybrids' 5 to 16% too wide. Oxides' gaps may be further off.", "relaxation_energies": "Missed. 20 were too large by 0.17 eV on average (53% of the measured mean), as an offset and not a factor, and the other hybrids' were larger still. In GaN about 0.07 eV of that comes from how the measured ones are defined. Changes within a host were good to 28%, and those over 0.1 eV had the right sign in 96% of pairs. Ten phonon energies were 37% too low, largely as they leave out the ions beyond the cell.", "light": "Missed. All 16 energies were too low, by 0.45 eV on average (17%; DD-r²SCAN's missed by 12% and HISS's by 11%) and by up to 1.3 in ZnO, though changes over 0.2 eV within a host all had the right sign. Ten widths in GaN were within 11% on average, but their order was unreliable.", "cross_sections": "Missed badly. 30 of 44 got a value. The 16 that release under three times their relaxation energy were off by a median factor of 10, and by up to 10⁵. The other 14 were off by a median factor of about 6,000, and by up to 10¹⁰ or more, nearly all too low, as were all 7 at attractive centres.", "barriers": "Missed. The cross-sections' own had a value for only 11, which missed by 0.02 eV on average, or as much as their size. Of the 16 classical barriers on the curves, 8 were under 0.1 eV, and the rest were 0.12 to 2.3 eV. So a high barrier or a small cross-section here doesn't show that the real capture is slow."}, "known_error": "A random sample, of 69 levels of 25 defects, was repeated in HSE06 in a cell about twice as large, at one k-point. In gaps over 2 eV the levels moved by 0.3% of the gap on average, the relaxation energies by 1.5% of their mean and the barriers by 5% of theirs. In narrower gaps those were 1.3%, 7% and 27%, the last mostly in a few cases. Cross-sections typically moved under twofold, but at worst by over 10⁵ (in Ge). By the later, fuller set of those repeats, about one in nine distances between the minima, and one in seven Huang–Rhys factors, moved by 10% or more. Searching 26 crossings in all coordinates changed their barriers by about 20% of their mean, and lowered 5 by over 0.1 eV. In a small cell, VASP's HSE06 repeated 172 sums of the two relaxation energies to 0.3% of their mean in the wider gaps, and to 0.5% in the narrower. In one more it ended in another electronic state, and was 55% higher. A barrier that rests on an extended curve is rough. Searching 61 defects again, with three times the random moves, found a lower state at 7 of their 183 stable charges (4%).", "definitions": "Q is the mass-weighted distance along the straight line from the higher charge's minimum (x = 0) to the lower's (x = 1). A charge's relaxation energy is its energy at the other's structure above its own minimum. Its phonon energy is from the cell's curvature along Q about that minimum, and its Huang–Rhys factor counts the phonons in its relaxation. A barrier on the curves is the least classical energy at which the two states meet, with the carrier at its band's edge. Tunnelling or a crossing off the line can make a real activation energy far lower, and a repulsive centre's field adds to it. Marcus's is (released − λ)²/4λ, for the mean relaxation energy λ, where the two are within twofold. A capture is inverted if it releases more than the final charge's relaxation energy. Light's energies are vertical ones, between the level and that band's edge. They're given where they lie in the gap and both charges keep the carrier on the defect, and don't show that it glows. A width is at half height, for a Gaussian. It takes one vibration along the line for all those in the cell, and so is narrower than they would give wherever soft and stiff ones both take part. A cross-section is for direct capture by many phonons alone, into one final structure, and is the coefficient over √(3kT/m), with the density-of-states mass. It leaves out capture through excited or hydrogen-like states, other vibrations, Auger capture and light, so a real one can be far larger. The carrier is taken to be in its band, though many oxides trap holes by themselves. A host's atom between the sites, with an empty site beside it, has sometimes just swung aside by about 1 Å, with its bonds whole. A small v is a vacancy.", "band_gap_eV": {"HSE06": 3.21, "DD-r²SCAN": 3.69, "HISS": 4.06, "r²SCAN": 2.36}, "level_above_valence_band_eV": {"HSE06": 2.47, "DD-r²SCAN": 2.77, "HISS": 2.96, "r²SCAN": 1.92}, "distance_between_the_minima_u½Å": {"HSE06": 2.09, "DD-r²SCAN": 2.11, "HISS": 2.13, "r²SCAN": 2.07}, "longest_move_of_an_atom_Å": {"HSE06": 0.12, "DD-r²SCAN": 0.12, "HISS": 0.12, "r²SCAN": 0.12}, "part_of_each_relaxation_energy_from_ions_beyond_the_cell_eV": 0.14, "states": [{"charge": 1, "net_spin_μB": 1, "structure_in_HSE06": "One Ge lies on a 4-fold site of Ga, with 3 N at 1.92 Å. A 4-fold site of N is empty, 1.94 Å from the Ge.", "relaxation_energy_eV": {"HSE06": 0.59, "DD-r²SCAN": 0.61, "HISS": 0.65, "r²SCAN": 0.56}, "phonon_energy_meV": {"HSE06": 29, "DD-r²SCAN": 29, "HISS": 30, "r²SCAN": 28}, "Huang_Rhys_factor": {"HSE06": 17.0, "DD-r²SCAN": 17.0, "HISS": 18.0, "r²SCAN": 16.0}}, {"charge": 0, "net_spin_μB": 0, "structure_in_HSE06": "One Ge lies on a 4-fold site of Ga, with 3 N at 1.97 to 1.98 Å. A 4-fold site of N is empty, 1.91 Å from the Ge.", "relaxation_energy_eV": {"HSE06": 0.59, "DD-r²SCAN": 0.61, "HISS": 0.65, "r²SCAN": 0.56}, "phonon_energy_meV": {"HSE06": 30, "DD-r²SCAN": 30, "HISS": 31, "r²SCAN": 29}, "Huang_Rhys_factor": {"HSE06": 17.0, "DD-r²SCAN": 17.0, "HISS": 18.0, "r²SCAN": 16.0}}], "electron_capture": {"reaction": "Ge_Ga–v_N(+1) + e⁻ → Ge_Ga–v_N(0)", "centre": "attractive", "energy_released_eV": {"HSE06": 0.74, "DD-r²SCAN": 0.92, "HISS": 1.1, "r²SCAN": 0.45}, "barrier_on_the_curves_eV": {"HSE06": 0.01, "DD-r²SCAN": 0.04, "HISS": 0.08, "r²SCAN": 0.01}, "Marcus's_barrier_eV": {"HSE06": 0.01, "DD-r²SCAN": 0.04, "HISS": 0.08, "r²SCAN": 0.01}, "emitted_light_eV": {"HSE06": 0.15, "DD-r²SCAN": 0.31, "HISS": 0.45}, "absorbed_light_that_frees_the_carrier_eV": {"HSE06": 1.33, "DD-r²SCAN": 1.53, "HISS": 1.75, "r²SCAN": 1.01}, "doubts_on_the_cross_section": "An attractive centre often captures much faster through its hydrogen-like states.", "direct_multiphonon_cross_section_at_300_K_cm²": {"HSE06": 6.7e-15, "DD-r²SCAN": 3.3e-15, "HISS": 1.3e-15, "r²SCAN": 5.7e-15}, "its_range_among_the_hybrids_in_decades": 0.7, "in_HSE06": {"coupling_eV_per_u½Å": 0.013, "coupling_taken_at": "Ge_Ga–v_N(0)", "Sommerfeld_factor_at_300_K": 7.4, "coefficient_at_300_K_cm³_per_s": 1.7e-07, "cross_section_cm²": {"150 K": 1.3e-14, "450 K": 4.3e-15}, "its_activation_energy_near_300_K_eV": -0.03}}, "hole_capture": {"reaction": "Ge_Ga–v_N(0) + h⁺ → Ge_Ga–v_N(+1)", "centre": "neutral", "energy_released_eV": {"HSE06": 2.47, "DD-r²SCAN": 2.77, "HISS": 2.96, "r²SCAN": 1.92}, "Marcus's_barrier_eV": {"HSE06": 1.49, "DD-r²SCAN": 1.9, "HISS": 2.05, "r²SCAN": 0.82}, "emitted_light_eV": {"HSE06": 1.88, "DD-r²SCAN": 2.16, "HISS": 2.31, "r²SCAN": 1.36}, "its_width_at_0_K_eV": {"HSE06": 0.38, "DD-r²SCAN": 0.38, "HISS": 0.4, "r²SCAN": 0.37}, "absorbed_light_that_frees_the_carrier_eV": {"HSE06": 3.07, "DD-r²SCAN": 3.38, "HISS": 3.61}, "doubts_on_the_cross_section": "In HSE06 the capture releases over three times its relaxation energy, where one vibration gives far too little, and other routes usually take over. The coupling along the line is very weak, as it is where symmetry forbids it, so other vibrations, or a band just past the edge, may carry the capture.", "direct_multiphonon_cross_section_at_300_K_cm²": {"HSE06": "under 1e-24", "DD-r²SCAN": "under 1e-24", "HISS": "under 1e-24", "r²SCAN": 2.2e-24}, "in_HSE06": {"coupling_eV_per_u½Å": 0.0014, "coupling_taken_at": "Ge_Ga–v_N(+1)", "Sommerfeld_factor_at_300_K": 1.0}}, "agreement_between_methods": {"the_level_lies": {"in the gap's upper half": "HSE06, DD-r²SCAN, HISS and r²SCAN"}, "the_lower_barrier_on_the_curves_is": {"the electron's": "HSE06, DD-r²SCAN, HISS and r²SCAN"}, "the_electron's_capture_is": {"inverted": "HSE06, DD-r²SCAN and HISS", "not inverted": "r²SCAN"}, "the_hole's_capture_is": {"inverted": "HSE06, DD-r²SCAN, HISS and r²SCAN"}, "range_of_λ_among_the_hybrids_as_percent_of_its_mean": 9}, "atoms_in_HSE06": {"orbital_that_takes_the_carrier": "By Löwdin's projections at x = 0.5 and one k-point, which can make like atoms differ, it has 32% on Ge1 (mostly s), 8% on Ga3 (mostly p), 8% on Ga2 (mostly p), 8% on Ga1 (mostly p), 5% on N1 (mostly p) and 5% on N2 (mostly p), and 4% on the half of the atoms that is furthest from the defect.", "bonds_and_near_distances_that_change_most_Å_from_+1_to_0": ["Ga2–Ga3 3.135 → 2.939", "Ga3–Ga1 3.134 → 2.940", "Ga2–Ga1 3.129 → 2.939", "N2–Ge1 1.920 → 1.976", "N3–Ge1 1.920 → 1.976", "N1–Ge1 1.920 → 1.974", "Ga6–N1 1.970 → 1.928", "Ga5–N3 1.971 → 1.930", "Ga4–N2 1.971 → 1.930"], "shortest_distances_between_a_vacancy's_neighbours_Å": ["Ga–Ga 3.13 → 2.94 (3.18 in the perfect crystal)", "Ga–Ga 3.13 → 2.94 (3.18 in the perfect crystal)", "Ga–Ga 3.13 → 2.94 (3.18 in the perfect crystal)", "Ga–Ge 3.19 → 3.13 (3.18 in the perfect crystal)", "Ga–Ge 3.20 → 3.14 (3.18 in the perfect crystal)", "Ga–Ge 3.20 → 3.14 (3.18 in the perfect crystal)"], "columns": "atom | place at x = 0, in Å from the defect's middle | move to x = 1, in Å | moments at x = 0 and 1, in μB | Bader charges likewise", "nearest_atoms": ["Ge1 | 0.00 0.00 -0.97 | -0.01 0.00 0.02 | 0.27 0.00 | 1.29 1.06", "N1 | -1.55 -0.90 -1.66 | -0.03 -0.01 -0.06 | 0.06 0.00 | -1.66 -1.67", "N2 | 1.55 -0.90 -1.66 | 0.02 -0.01 -0.06 | 0.06 0.00 | -1.66 -1.67", "N3 | 0.00 1.79 -1.66 | 0.00 0.03 -0.06 | 0.06 0.00 | -1.66 -1.67", "Ga1 | -1.56 -0.90 1.66 | 0.10 0.06 0.03 | 0.09 0.00 | 1.34 1.28", "Ga2 | 1.57 -0.90 1.67 | -0.10 0.06 0.03 | 0.09 0.00 | 1.34 1.27", "Ga3 | 0.00 1.81 1.67 | 0.00 -0.11 0.03 | 0.09 0.00 | 1.34 1.27", "Ga4 | 1.59 -0.92 -3.63 | 0.00 0.00 -0.02 | 0.01 0.00 | 1.69 1.69", "Ga5 | 0.00 1.83 -3.63 | 0.00 0.00 -0.02 | 0.01 0.00 | 1.69 1.69", "Ga6 | -1.59 -0.92 -3.63 | -0.01 0.00 -0.02 | 0.01 0.00 | 1.69 1.69"]}, "curves_in_HSE06": {"columns": "x | Q in u½Å | the cell's energy in eV above its own minimum, of Ge_Ga–v_N(+1) | of Ge_Ga–v_N(0). Brackets mark a point that the curve leaves out, as one charge's electrons are changing their state there or before it, and a dash one that wasn't obtained.", "points": ["-2.53 | -5.28 | 2.250 | –", "-1.82 | -3.80 | 1.386 | (2.687)", "-1.18 | -2.46 | 0.594 | (1.939)", "-0.56 | -1.18 | 0.138 | 1.070", "0.00 | 0.00 | 0.000 | 0.451", "0.25 | 0.52 | 0.028 | 0.257", "0.50 | 1.04 | 0.111 | 0.115", "0.75 | 1.57 | 0.251 | 0.029", "1.00 | 2.09 | 0.447 | 0.000", "1.55 | 3.23 | 1.079 | 0.146", "2.11 | 4.40 | 2.014 | 0.609", "2.66 | 5.56 | 3.246 | 1.411", "3.23 | 6.75 | 4.828 | 2.616"]}, "host_crystal": {"primitive_cell_Å": ["3.1839 0.0000 0.0000", "-1.5920 2.7574 0.0000", "0.0000 0.0000 5.1846"], "supercell_matrix": [[3, -1, 1], [-2, -3, 2], [1, -2, -2]], "nearest_image_Å": 12.6, "means_over_directions_in_r²SCAN": {"optical_permittivity": 5.43, "static_permittivity": 9.95, "mean_longitudinal_optical_phonon_meV": 91}, "masses_of_one_band_and_valley_in_HSE06": {"electron": {"density_of_states": 0.2, "harmonic_mean": 0.2}, "hole": {"density_of_states": 1.4, "harmonic_mean": 0.51}}}, "run_times": ["HSE06 relaxation and search for lower electronic states in our DFT code, 3 runs (155 atoms): 19 to 27 s each on one H100.", "HSE06 in our DFT code: both charges' relaxations, the points of both curves, and the searches for lower electronic states (155 atoms): 153 s on one H100.", "HSE06 relaxation of the perfect supercell, and band edges in the primitive cell, in our DFT code (156 atoms): 19 s on one H200.", "HSE06 electron–phonon couplings with the band edges in our DFT code (155 atoms): 120 s on one H100.", "DD-r²SCAN in our DFT code: both charges' relaxations, the points of both curves, and the searches for lower electronic states (155 atoms): 200 s on one H100.", "DD-r²SCAN relaxation of the perfect supercell, and band edges in the primitive cell, in our DFT code (156 atoms): 17 s on one H200.", "HISS in our DFT code: both charges' relaxations, the points of both curves, and the searches for lower electronic states (155 atoms): 217 s on one H100.", "HISS relaxation of the perfect supercell, and band edges in the primitive cell, in our DFT code (156 atoms): 28 s on one H200.", "r²SCAN in our DFT code: both charges' relaxations, the points of both curves, and the searches for lower electronic states (155 atoms): 879 s on 32 vCPUs (Intel Xeon 6975P-C).", "r²SCAN relaxation of the perfect supercell, and band edges in the primitive cell, in our DFT code (156 atoms): 12 s on one H200."]}